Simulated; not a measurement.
{"formula": "InAlS2", "space_group": "C2/m", "property": "phonon spectrum", "method": {"name": "harmonic phonons by finite displacements in r²SCAN+rVV10", "program": "The DFT code for the forces and phonopy 4.13 for the interpolation, with our own scripts for the force constants and sums", "known_error": "In our tests of r²SCAN on insulators without moments, the highest optical frequency at Γ, without any longitudinal shift, was typically 1.3% from the measured one (91 crystals) and the entropy at 298 K 1.2% (62), with nine in ten within about 6 and 4%, but one soft polar mode was 30% too low."}, "notes": ["The force constants are from frozen waves at 6 distinct wavevectors, on a superlattice that is at least 11 Å across.", "The LO–TO splitting is from Born charges and ε∞ found by perturbation theory with r²SCAN.", "The sums over the modes are given whether or not the crystal survives to each temperature, and leave out anharmonicity and thermal expansion.", "An instability between the calculated wavevectors could be missed, as could a weak one to a uniform strain.", "The Debye temperature is that of a Debye spectrum with the same mean frequency, and can lie far from the usual one, which rests on the sound waves.", "Wavevectors q are in the reciprocal axes of the conventional cell. After ≡ comes the shortest equivalent one."], "caution": "Some of these results are doubtful; see the notes after them.", "structure": {"cell": {"a": 6.123, "b": 12.305, "c": 5.89, "beta": 119.08}, "sites": [["In", "4g", 0, 0.1948, 0], ["Al", "4i", 0.4801, 0, 0.736], ["S", "4h", 0, 0.3599, 0.5], ["S", "4i", 0.1812, 0, 0.8548]], "relaxed_in": "r²SCAN+rVV10", "starting_structure": "a calculated one from the Alexandria database"}, "values": {"has_imaginary_modes": null, "highest_frequency_cm-1": 510, "optical_frequencies_at_gamma_cm-1": [7, 43, 68, 71, 90, 99, 101, 161, 169, 172, 184, 187, 285, 305, 356, 373, 373, 392, 436, 462, 510], "frequencies_at_zone_boundary_cm-1": {"q = (1, 0, 0) ≡ (0, 1, 0)": [17, 25, 31, 43, 51, 65, 91, 95, 98, 102, 148, 158, 171, 183, 214, 286, 308, 356, 370, 375, 392, 439, 489, 508], "q = (1/2, 1/2, 1/2)": [26, 26, 42, 45, 71, 73, 79, 103, 117, 124, 128, 160, 180, 205, 206, 211, 343, 351, 363, 375, 424, 464, 467, 497], "q = (0, 0, 1/2)": [29, 36, 45, 66, 66, 88, 110, 114, 122, 124, 146, 160, 180, 192, 204, 214, 342, 353, 373, 377, 432, 458, 481, 485], "q = (1, 0, 1/2) ≡ (0, 1, 1/2)": [31, 39, 45, 63, 72, 78, 106, 112, 120, 128, 145, 146, 181, 194, 211, 231, 342, 351, 375, 377, 432, 460, 466, 479], "q = (1/2, 1/2, 0)": [36, 43, 46, 49, 62, 83, 88, 95, 113, 119, 149, 163, 177, 187, 194, 284, 318, 355, 364, 373, 402, 460, 471, 509]}, "dispersion_cm-1": {"(ζ, 0, 0)": {"ζ = 0": [0, 0, 0, 7, 61, 71, 90, 99, 101, 106, 161, 169, 172, 187, 190, 285, 307, 356, 373, 373, 397, 459, 462, 510], "ζ = 1/4*": [16, 29, 35, 49, 60, 72, 74, 103, 108, 118, 161, 163, 170, 189, 190, 285, 313, 356, 368, 373, 400, 461, 464, 510], "ζ = 1/2*": [37, 43, 44, 52, 57, 79, 89, 99, 113, 120, 149, 161, 176, 187, 196, 284, 318, 355, 364, 373, 402, 464, 467, 509], "ζ = 3/4*": [29, 31, 36, 60, 66, 75, 90, 92, 95, 108, 153, 161, 170, 186, 205, 283, 313, 356, 369, 371, 398, 455, 476, 508], "ζ = 1": [17, 25, 31, 43, 51, 65, 91, 95, 98, 102, 148, 158, 171, 183, 214, 286, 308, 356, 370, 375, 392, 439, 489, 508]}, "(0, ζ, 0)": {"ζ = 0": [0, 0, 0, 7, 43, 68, 71, 90, 101, 120, 161, 169, 172, 184, 211, 285, 305, 356, 373, 373, 392, 436, 490, 510], "ζ = 1/4*": [5, 10, 13, 18, 42, 65, 76, 90, 101, 118, 159, 167, 171, 184, 211, 285, 306, 356, 372, 373, 392, 437, 490, 510], "ζ = 1/2*": [10, 19, 22, 34, 40, 63, 83, 91, 101, 113, 155, 163, 171, 185, 213, 285, 307, 356, 371, 374, 392, 438, 489, 509], "ζ = 3/4*": [15, 24, 29, 41, 47, 64, 88, 93, 100, 106, 150, 159, 171, 184, 214, 286, 308, 356, 370, 375, 392, 439, 489, 509], "ζ = 1": [17, 25, 31, 43, 51, 65, 91, 95, 98, 102, 148, 158, 171, 183, 214, 286, 308, 356, 370, 375, 392, 439, 489, 508]}, "(0, 0, ζ)": {"ζ = 0": [0, 0, 0, 7, 67, 71, 90, 90, 99, 101, 161, 169, 172, 187, 191, 285, 306, 356, 373, 373, 425, 462, 465, 510], "ζ = 1/8*": [7, 17, 18, 36, 71, 73, 89, 96, 99, 106, 158, 165, 169, 190, 195, 271, 317, 355, 373, 373, 426, 461, 466, 507], "ζ = 1/4*": [19, 29, 29, 56, 69, 83, 91, 102, 118, 118, 150, 152, 167, 196, 201, 248, 330, 355, 372, 375, 429, 460, 470, 501], "ζ = 3/8*": [27, 35, 40, 64, 67, 87, 100, 107, 127, 135, 144, 154, 163, 202, 202, 225, 339, 353, 373, 376, 431, 458, 475, 492], "ζ = 1/2": [29, 36, 45, 66, 66, 88, 110, 114, 122, 124, 146, 160, 180, 192, 204, 214, 342, 353, 373, 377, 432, 458, 481, 485]}}, "density_of_states": {"bin_width_cm-1": 40, "percent_of_modes": [10, 13, 15, 11, 9, 6, 2, 2, 7, 9, 4, 8, 5]}, "mean_frequency_cm-1": 213, "mean_frequency_by_element_cm-1": {"In": 57, "Al": 326, "S": 234}, "debye_temperature_of_the_mean_frequency_K": 408, "widest_gap_cm-1": 19, "branch_groups": [{"branches": 16, "range_cm-1": [0, 286], "kinetic_energy_percent": {"S": 49, "In": 37, "Al": 14}}, {"branches": 1, "range_cm-1": [305, 344], "kinetic_energy_percent": {"S": 93}}, {"branches": 3, "range_cm-1": [351, 378], "kinetic_energy_percent": {"S": 63, "Al": 37}}, {"branches": 4, "range_cm-1": [392, 510], "kinetic_energy_percent": {"Al": 65, "S": 34}}], "zero_point_energy_meV_per_atom": 39.6, "vibrational_free_energy_meV_per_atom": {"50 K": 38, "100 K": 33, "200 K": 12, "298 K": -19, "600 K": -153, "1000 K": -390}, "vibrational_entropy_J_per_K_mol_atoms": {"50 K": 6.4, "100 K": 14.0, "200 K": 25.7, "298 K": 34.1, "600 K": 50.4, "1000 K": 62.9}, "isochoric_heat_capacity_J_per_K_mol_atoms": {"50 K": 8.3, "100 K": 13.9, "200 K": 19.7, "298 K": 22.1, "600 K": 24.2, "1000 K": 24.7}, "isochoric_specific_heat_at_298_K_J_per_g_K": 0.43, "mean_on_site_force_constant_N_per_m": {"In": 30, "Al": 205, "S": 133}, "rms_displacement_along_one_axis_at_298_K_Å": null, "rms_displacement_along_one_axis_at_0_K_Å": null, "rms_displacement_by_axis_at_298_K_Å": null}, "ground_state": {"method": "r²SCAN+rVV10", "program": "dft", "energy_above_hull_meV_per_atom": 78, "magnetic_order": "none"}, "notes_on_the_results": {"notes": ["No mode is imaginary at the wavevectors that were calculated. Between them the interpolation dips to 5i cm⁻¹ in a few modes, which is probably its own error.", "The optical frequencies at Γ are without the shift of the longitudinal modes, which takes none above the highest.", "The zone's boundary is listed only where a wave doubles the cell. The softest mode there has 100% of its kinetic energy on In. In moves furthest.", "The displacements are unsettled and may be far off, and the sums at 50 to 200 K are less sure than the rest, since they rest on the longest waves, which the interpolation makes too soft.", "A mode at Γ or on the zone's boundary is too soft, beside the calculation's noise, to be sure of its frequency or that it's real.", "The dispersion's lines are in the reciprocal axes of the conventional cell, and run from Γ up to the wave that doubles the primitive cell. A point with * is interpolated, which is least sure for the lowest branches, and can make a real mode imaginary. At ζ = 0 the longitudinal modes have their shift for that direction. Here the interpolation may well make the lowest modes too soft.", "The remaining notes are on the crystal's structure and ground state.", "The crystal's relaxation began in space group P-1 with 8 atoms in the primitive cell, and ended within 0.03 Å of the higher symmetry of space group C2/m.", "The crystal lies 78 meV per atom above another structure of this formula, one from OQMD in space group I4/mcm.", "At its size, the gap in r²SCAN+rVV10 is typically 20 to 40% too narrow, by our tests, and can be under half the real one."]}, "run_times": {"this_property": ["r²SCAN+rVV10 single point, 63 runs: from 9 s (8 atoms, 320 k-points) to 36 s (16 atoms, 160 k-points) on 16 vCPUs, summing to 22 min.", "r²SCAN DFPT permittivity and Born charges with their ground state (8 atoms, 150 k-points, 8×8×8 k-mesh for the density and further k-points of its own for the field's response): 1.7 min on 16 vCPUs (Intel Xeon).", "phonopy, phonon spectrum and thermal properties from given force constants (8 atoms): 2 s on 4 vCPUs (AMD EPYC).", "phonopy, phonon density of states from given force constants (8 atoms): 2 s on 4 vCPUs (AMD EPYC).", "phonopy, phonon dispersion from given force constants (8 atoms): 1 s on 4 vCPUs (AMD EPYC).", "Together these used 6.3 vCPU-hours."]}}